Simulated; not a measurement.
{"formula": "MgZn4Te5", "space_group": "P3m1", "property": "large polarons", "method": {"name": "r²SCAN+rVV10, by Fröhlich's model and Feynman's solution of it, from the band masses, the Born charges and the vibrations at Γ, with the response to a field in r²SCAN", "program": "dft", "known_error": "In our tests on six simple semiconductors and halides, the electrons' coupling lay within 20% of the value that follows from measurements in five (listed by Devreese, arXiv:cond-mat/0004497) and was half of it in CuCl (whose measured phonon we took from memory), and holes, edges of d or f bands and compounds of Pb, Bi or Po weren't tested."}, "notes": ["Spin–orbit coupling is left out. Where an edge is made of the levels of Te, other than s levels, it can change that carrier's mass severalfold, and the other values change with the mass.", "Masses are in electron masses, at the polar phonons' energy from each band edge, and α is the Fröhlich coupling. The model leaves out short-range forces, which can trap a carrier whatever its α.", "The remaining notes are on the crystal's structure and ground state.", "The gap in r²SCAN+rVV10 is typically 20 to 30% too narrow, by our tests.", "With spin–orbit coupling a gap in r²SCAN+rVV10 is usually too narrow, so it needn't be nearer the real one than the gap without."], "caution": "Some of these results are doubtful; see the notes after them.", "values": {"electron_frohlich_coupling": 0.3, "electron_polaron_binding_meV": 8.1, "electron_polaron_mass_m_e": 0.14, "hole_frohlich_coupling": 0.807, "hole_polaron_binding_meV": 22, "hole_polaron_mass_m_e": 1.1, "mean_longitudinal_polar_phonon_meV": 27}, "structure": {"cell": {"a": 4.33, "c": 35.871}, "sites": [["Mg", "1a", 0, 0, 0], ["Mg", "1a", 0, 0, 0.206], ["Zn", "1a", 0, 0, 0.4065], ["Zn", "1a", 0, 0, 0.6025], ["Zn", "1a", 0, 0, 0.7985], ["Zn", "1b", "1/3", "2/3", 0.1025], ["Zn", "1b", "1/3", "2/3", 0.3086], ["Zn", "1b", "1/3", "2/3", 0.5045], ["Zn", "1b", "1/3", "2/3", 0.7005], ["Zn", "1b", "1/3", "2/3", 0.8964], ["Te", "1a", 0, 0, 0.0778], ["Te", "1a", 0, 0, 0.2838], ["Te", "1a", 0, 0, 0.4801], ["Te", "1a", 0, 0, 0.6761], ["Te", "1a", 0, 0, 0.8721], ["Te", "1b", "1/3", "2/3", 0.1759], ["Te", "1b", "1/3", "2/3", 0.3821], ["Te", "1b", "1/3", "2/3", 0.5781], ["Te", "1b", "1/3", "2/3", 0.7741], ["Te", "1b", "1/3", "2/3", 0.9699]], "relaxed_in": "r²SCAN+rVV10", "starting_structure": "a calculated one from the Alexandria database"}, "ground_state": {"method": "r²SCAN+rVV10", "program": "dft", "energy_above_hull_meV_per_atom": 17, "magnetic_order": "none"}, "notes_on_the_results": {"notes": ["ε∞ is 7.07 and ε₀ is 9.50, and 1/ε∞ − 1/ε₀, as a mean over directions, is 0.0363. The longitudinal polar modes that screen most lie between 24 and 37 meV.", "Electrons, at Γ: the conductivity mass is 0.14, and α uses ⟨√m⟩² = 0.13. Summed over the polar modes, α is 0.30, and with a mean phonon of 27 meV the length √(ħ/2mω) is 32.5 Å. The polaron is bound by 8.1 meV, and its mass is 0.14.", "Holes, at Γ: the conductivity mass is 0.92, and α uses ⟨√m⟩² = 0.96, over 2 bands. Summed over the polar modes, α is 0.81, and with a mean phonon of 27 meV the length √(ħ/2mω) is 12.0 Å. The polaron is bound by 22.2 meV, and its mass is 1.1. With the band's anisotropy, the coupling adds to the polaron's mass, to first order, as α = 1.09 would in a round band. By direction and band, the masses run from about 0.13 to 16 or more, so one mass stands for them only roughly.", "Each band within 0.12 eV of an edge is calculated out to 0.4 Å⁻¹ from it, and interpolated smoothly between the calculated directions. The conductivity mass is from the carriers' mean squared speed in those bands, by Boltzmann's weights. Their kT is set to two fifths of the phonons' energy, so that a parabolic band's current would be carried at that energy.", "For the coupling and the range of masses, a band is taken as a parabola in each direction, which understates α and the polaron's mass where it flattens further out. Where it doesn't reach the phonons' energy, the parabola is fitted where it comes nearest to that, and is rough. In the coupling, a split-off band counts by its Boltzmann factor at 300 K, or is left out if it's over 0.04 eV away and flat in some direction. A polaron's mass is the conductivity mass times the factor that Feynman's whole solution gives for the ellipsoid that best fits its band.", "The lowest vibration at Γ, at 16 cm⁻¹, is too near zero to tell whether the crystal would distort.", "The remaining notes are on the crystal's structure and ground state.", "The ground state's band edges weren't searched for again with spin–orbit coupling, so its gap with that may be too wide."]}, "run_times": {"this_property": ["r²SCAN+rVV10 finite-difference Γ-point phonons with their ground state (20 atoms, 49 k-points): 7.3 min on 16 vCPUs (AMD EPYC).", "r²SCAN DFPT permittivity and Born charges with their ground state (20 atoms, 49 k-points, 242-point k-mesh for the density and further k-points of its own for the field's response): 4.6 min on 16 vCPUs (AMD EPYC).", "r²SCAN+rVV10 single point with band energies (20 atoms, 27 k-points, bands at 56 k-points): 34 s on 16 vCPUs (AMD EPYC).", "r²SCAN+rVV10 single point with band energies (20 atoms, 27 k-points, bands at 169 k-points): 2.4 min on 16 vCPUs (Intel Xeon).", "Together these used 4.0 vCPU-hours."]}}